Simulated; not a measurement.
{"formula": "Cs2Hg3I8", "space_group": "Cm", "property": "relaxed structure and ground state", "method": {"name": "vdW-DF3-opt2", "program": "VASP 6.6.1", "in_general": "The crystal is relaxed with density functional theory in VASP, a plane-wave PAW code, using vdW-DF3-opt2, a nonlocal van der Waals functional, with spin. DFT starts from a learned potential's guess (PET-MAD or PET-OMat) where that lies near the starting structure, and from the starting structure too where the guess goes far. A few collinear magnetic orders are tried wherever a moment survives, and the relaxation keeps the starting symmetry unless such an order lowers it. All this is at 0 K, for perfectly ordered crystals, without zero-point energy, spin–orbit coupling or a Hubbard U. VASP gives the energies, forces and stresses, and our own optimiser moves the atoms and the cell, with the stress corrected for the finite cutoff.", "caveats": ["Spin–orbit coupling, which is left out, may narrow this gap. In our tests on 207 iodides, pooled over methods from PBE and r²SCAN to hybrids and G₀W₀, it took 0.2 eV off the gap in the median, and up to 0.5."]}, "structure": {"cell": {"a": 7.352, "b": 21.809, "c": 7.618, "beta": 110.52}, "sites": [["Cs", "4b", 0, 0.1303, 0], ["Hg", "2a", 0.2331, 0, 0.5591], ["Hg", "4b", 0.3824, 0.1951, 0.6444], ["I", "2a", 0.3288, 0, 0.941], ["I", "2a", 0.8766, 0, 0.279], ["I", "4b", 0.0131, 0.306, 1.0299], ["I", "4b", 0.4613, 0.3104, 0.4959], ["I", "4b", 0.4893, 0.094, 0.4719]], "relaxed_in": "vdW-DF3-opt2", "starting_structure": "a calculated one from the Materials Project", "before_relaxation": {"space_group": "Cm", "cell": {"a": 7.494, "b": 22.362, "c": 7.89, "beta": 109.2}, "sites": [["Cs", "4b", 0, 0.1328, 0], ["Hg", "2a", 0.2146, 0, 0.5385], ["Hg", "4b", 0.3611, 0.1924, 0.6295], ["I", "2a", 0.3013, 0, 0.9017], ["I", "2a", 0.8767, 0, 0.2675], ["I", "4b", 0.0023, 0.3075, 0.9974], ["I", "4b", 0.451, 0.306, 0.4931], ["I", "4b", 0.4538, 0.0957, 0.4472]]}}, "values": {"volume_Å3_per_atom": 44.0, "density_g_per_cm3": 5.47, "formation_energy_eV_per_atom": -0.68, "band_gap_eV": 1.48, "least_direct_gap_eV": 1.48, "magnetic_order": "none"}, "notes_on_the_results": {"notes": ["Relaxed Cs₂Hg₃I₈: space group Cm, 13 atoms in the primitive cell, 44.00 Å³ per atom, 5.47 g/cm³", "Neighbours: Cs has 9 I at 3.84 to 4.51 Å. Hg1 has 4 I (2 at 2.74 and 2 at 3.01 Å) [HgI₄, with angles of 86, 107, 109 and 130°]. Hg2 has 4 I (1 at 2.75, 1 at 2.82 and 2 at 2.90 Å) [HgI₄ tetrahedron, angles 102 to 116°]. I1 and I2 have 1 Hg at 2.74 Å and 2 Cs at 3.84 to 3.86 Å. I3 has 1 Hg at 2.75 Å and 3 Cs (1 at 3.84, 1 at 3.92 and 1 at 3.95 Å). I4 and I5 have 2 Hg at 2.82 to 3.01 Å (98° apart) and 2 Cs at 3.97 to 4.51 Å.", "Formation energy: −0.680 eV per atom, from bcc Cs (space group Im-3m), bcc Hg (space group Im-3m; vdW-DF3-opt2 puts this form 17 meV per atom lower than α-Hg) and solid I₂ (space group Cmce).", "Magnetism: no moments survive from a start with parallel spins.", "Band gap (vdW-DF3-opt2): 1.48 eV, direct, at Γ. Spin–orbit coupling, which is left out, may narrow this gap. In our tests on 207 iodides, pooled over methods from PBE and r²SCAN to hybrids and G₀W₀, it took 0.2 eV off the gap in the median, and up to 0.5."]}, "run_times": {"this_calculation": ["VASP, vdW-DF3-opt2 single point (13 atoms, 12 k-points, spin-polarised, light settings): 67 s on 16 vCPUs (AMD EPYC).", "The learned potential PET-OMat, finite-difference Hessian to precondition DFT's relaxation, 2 runs (13 atoms): 9 to 11 s each on 4 vCPUs (AMD EPYC).", "VASP, vdW-DF3-opt2 relaxation, 2 runs (13 atoms): 8.1 min (40 k-points, 3 steps) and 11 min (12 k-points, 8 steps) on 16 vCPUs (AMD EPYC).", "VASP, vdW-DF3-opt2 single point with band energies (13 atoms, 20 k-points, bands at 64 k-points): 5.1 min on 16 vCPUs (AMD EPYC).", "Together these used 6.8 vCPU-hours."]}}